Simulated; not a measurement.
{"formula": "CrP4", "space_group": "C2/c", "property": "relaxed structure and ground state", "method": {"name": "vdW-DF2", "program": "VASP 6.6.1", "in_general": "The crystal is relaxed with density functional theory in VASP, a plane-wave PAW code, using vdW-DF2, a nonlocal van der Waals functional, with spin. DFT starts from a learned potential's guess (PET-MAD or PET-OMat) where that lies near the starting structure, and from the starting structure too where the guess goes far. A few collinear magnetic orders are tried wherever a moment survives, and the relaxation keeps the starting symmetry unless such an order lowers it. All this is at 0 K, for perfectly ordered crystals, without zero-point energy, spin–orbit coupling or a Hubbard U. VASP gives the energies, forces and stresses, and our own optimiser moves the atoms and the cell, with the stress corrected for the finite cutoff.", "caveats": ["This functional's exchange is a GGA's, which makes a magnetic insulator's gap far too narrow, or closes it. In our test rev-vdW-DF2 gave NiCl₂ 1.0 eV, where HSE06 gave 4.2."]}, "notes": ["This functional's exchange is a GGA's, which makes a magnetic insulator's gap far too narrow, or closes it. In our test rev-vdW-DF2 gave NiCl₂ 1.0 eV, where HSE06 gave 4.2."], "structure": {"cell": {"a": 5.357, "b": 11.158, "c": 6.192, "beta": 111.88}, "sites": [["Cr", "4e", 0, 0.072, 0.25], ["P", "8f", 0.226, 0.2698, 0.8136], ["P", "8f", 0.2278, 0.4188, 0.3197]], "relaxed_in": "vdW-DF2", "starting_structure": "a calculated one from the Materials Project", "before_relaxation": {"space_group": "C2/c", "cell": {"a": 5.174, "b": 10.696, "c": 5.725, "beta": 110.62}, "sites": [["Cr", "4e", 0, 0.061, 0.25], ["P", "8f", 0.2263, 0.2801, 0.8097], ["P", "8f", 0.2274, 0.4114, 0.3226]]}}, "values": {"volume_Å3_per_atom": 17.17, "density_g_per_cm3": 3.4, "formation_energy_eV_per_atom": -0.164, "band_gap_eV": 0.0, "magnetic_order": "antiferromagnetic", "net_spin_moment_μB_per_formula_unit": 0.0, "largest_atomic_spin_moment_μB": 1.41}, "notes_on_the_results": {"notes": ["Relaxed CrP₄: space group C2/c, 10 atoms in the primitive cell, 17.17 Å³ per atom, 3.40 g/cm³", "Neighbours: Cr has 6 P (2 at 2.39, 2 at 2.42 and 2 at 2.52 Å) [CrP₆ octahedron, angles 86 to 94°]. P1 has 3 P (1 at 2.25, 1 at 2.27 and 1 at 2.31 Å) and 1 Cr at 2.42 Å. P2 has 2 P at 2.26 and 2.31 Å and 2 Cr at 2.39 and 2.52 Å. The shortest Cr–Cr distance is 3.49 Å.", "Formation energy: −0.164 eV per atom, from antiferromagnetic bcc Cr (space group Im-3m) and black P (space group Cmce; measured enthalpies usually start from red P or else from white P, which lies higher).", "Magnetism: antiferromagnetic, with no net moment. Spins are opposed in all of the Cr–Cr pairs at 3.49 Å. The spins form alternating (001) layers, 2.9 Å apart. The moments within atomic spheres, whose radii are about 0.4 of each atom's shortest bond and so grow with it, are Cr ±1.41 μB.", "This is the lowest state found from 27 collinear starts. On one structure close to the final one, rougher runs with fewer k-points give the states these energies in meV per Cr, by the share of Cr–Cr pairs that are opposed: this order (all at 3.49 Å and all at 5.13 Å), −70; all at 3.49 Å and none at 5.13 Å, −67; all at 3.49 Å and half at 5.13 Å, −65; parallel (1.7 μB on Cr), 0. With each relaxed and with the full k-points, this state lies 7.2 meV per Cr below parallel spins. The list leaves out further states, from +20 up.", "Band gap (vdW-DF2): none, as the valence and conduction bands overlap, by at least 0.33 eV. The density of states at the Fermi level, averaged over about 0.1 eV, is 0.29 per eV per atom."]}, "run_times": {"this_calculation": ["VASP, vdW-DF2 single point, 18 runs (10 atoms): from 54 s (36 k-points, spin-polarised, light settings) to 4.3 min (180 k-points, spin-polarised, light settings) on 16 vCPUs, summing to 44 min.", "VASP, vdW-DF2 single point, 20 runs (20 atoms, spin-polarised): from 3.0 min (80 k-points, light settings) to 9.9 min (160 k-points) on 32 vCPUs, summing to 90 min.", "The learned potential PET-OMat, finite-difference Hessian to precondition DFT's relaxation, 7 runs: from 8 s (10 atoms) to 13 s (20 atoms) on 4 vCPUs (AMD EPYC), summing to 77 s.", "VASP, vdW-DF2 relaxation, 5 runs (10 atoms): from 4.1 min (120 k-points, 4 steps) to 19 min (108 k-points, spin-polarised, 8 steps) on 16 vCPUs, summing to 64 min.", "VASP, vdW-DF2 relaxation, 2 runs (20 atoms, spin-polarised): 19 min (75 k-points, 5 steps) and 35 min (72 k-points, 11 steps) on 32 vCPUs.", "VASP, vdW-DF2 single point with band energies (10 atoms, 288 k-points, bands at 873 k-points, spin-polarised): 16 min on 16 vCPUs (AMD EPYC).", "Together these used 110 vCPU-hours."]}}